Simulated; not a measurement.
{"formula": "La3Zn2Si3", "space_group": "Cmcm", "property": "electric field gradients and quadrupole couplings", "method": {"name": "r²SCAN", "program": "dft", "known_error": "In our tests on 74 crystals, 83 quadrupole couplings of various elements lay typically 10% from the measured ones, and within 25% four times in five, though small ones can be far off."}, "notes": ["The gradients are for atoms at rest. Vzz is the tensor's principal value of largest size. A coupling is the size of eQVzz/h, for the isotope's tabulated quadrupole moment Q (Stone, IAEA, INDC(NDS)-0833, 2021). A site's number counts its element's sites in the structure's order."], "caution": "Some of these results are doubtful; see the notes after them.", "structure": {"cell": {"a": 4.231, "b": 11.308, "c": 15.64}, "sites": [["La", "4c", 0, 0.0457, 0.25], ["La", "8f", 0, 0.3494, 0.0942], ["Zn", "8f", 0, 0.3613, 0.6167], ["Si", "4c", 0, 0.7647, 0.25], ["Si", "8f", 0, 0.0711, 0.0546]], "relaxed_in": "r²SCAN", "starting_structure": "a calculated one from the Alexandria database"}, "values": {"sites": {"La1": {"Vzz_1e21_V_per_m2": -10.3, "asymmetry": 0.99, "isotope": "139La", "quadrupole_coupling_size_MHz": 51.4, "highest_NQR_line_MHz": 9.84}, "La2": {"Vzz_1e21_V_per_m2": 2.77, "asymmetry": 0.21, "Vzz_axis": "at 55° to its shortest bond (to Si)", "isotope": "139La", "quadrupole_coupling_size_MHz": 13.8, "highest_NQR_line_MHz": 2.94}, "Zn": {"Vzz_1e21_V_per_m2": 1.67, "asymmetry": 0.45, "isotope": "67Zn", "quadrupole_coupling_size_MHz": 4.94, "highest_NQR_line_MHz": 1.43}, "Si1": {"Vzz_1e21_V_per_m2": 2.06, "asymmetry": 0.11}, "Si2": {"Vzz_1e21_V_per_m2": -1.55, "asymmetry": 0.3}}}, "ground_state": {"method": "r²SCAN", "program": "dft", "energy_above_hull_meV_per_atom": 75, "magnetic_order": "none"}, "notes_on_the_results": {"notes": ["At Zn, Si1 and Si2, a coarser mesh of k-points may change the gradient by up to a quarter, or by 0.04 × 10²¹ V/m² where it is small.", "Where the asymmetry is near 1, Vzz's sign and axis say little."]}, "run_times": {"this_property": ["r²SCAN single point with electric field gradients, 2 runs (16 atoms): 15 s (288 k-points) and 30 s (576 k-points) on 16 vCPUs (AMD EPYC)."]}}